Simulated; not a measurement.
{"formula": "Cr5Si3", "space_group": "I4/mcm", "property": "relaxed structure and ground state", "method": {"name": "rVV10", "program": "VASP 6.6.1", "in_general": "The crystal is relaxed with density functional theory in VASP, a plane-wave PAW code, using rVV10, a nonlocal van der Waals functional, with spin. DFT starts from a learned potential's guess (PET-MAD or PET-OMat) where that lies near the starting structure, and from the starting structure too where the guess goes far. A few collinear magnetic orders are tried wherever a moment survives, and the relaxation keeps the starting symmetry unless such an order lowers it. All this is at 0 K, for perfectly ordered crystals, without zero-point energy, spin–orbit coupling or a Hubbard U. VASP gives the energies, forces and stresses, and our own optimiser moves the atoms and the cell, with the stress corrected for the finite cutoff."}, "structure": {"cell": {"a": 9.099, "c": 4.593}, "sites": [["Cr", "4b", 0, 0.5, 0.25], ["Cr", "16k", 0.0761, 0.2278, 0], ["Si", "4a", 0, 0, 0.25], ["Si", "8h", 0.1674, 0.6674, 0]], "relaxed_in": "rVV10", "starting_structure": "a measured one from the Crystallography Open Database", "before_relaxation": {"space_group": "I4/mcm", "cell": {"a": 9.17, "c": 4.636}, "sites": [["Cr", "4b", 0, 0.5, 0.25], ["Cr", "16k", 0.075, 0.224, 0], ["Si", "4a", 0, 0, 0.25], ["Si", "8h", 0.165, 0.665, 0]]}}, "values": {"volume_Å3_per_atom": 11.88, "density_g_per_cm3": 6.01, "formation_energy_eV_per_atom": -0.224, "band_gap_eV": 0.0, "magnetic_order": "none"}, "measured": ["Measured at an unlisted temperature: a = 9.170 Å and c = 4.636 Å (Dauben et al., Journal of Physical Chemistry 60, 443, 1956; COD 1527284). The relaxed volume is 2.5% smaller. In the measured cell, the relaxed fractional coordinates put every atom within 0.04 Å of its measured place."], "notes_on_the_results": {"notes": ["Relaxed Cr₅Si₃: space group I4/mcm, 16 atoms in the primitive cell, 11.88 Å³ per atom, 6.01 g/cm³", "Neighbours: Cr1 has 10 Cr (2 at 2.30 and 8 at 2.82 Å) and 4 Si at 2.44 Å. Cr2 has 6 Si at 2.40 to 2.62 Å and 9 Cr at 2.52 to 3.09 Å. Si1 has 2 Si at 2.30 Å and 8 Cr at 2.47 Å. Si2 has 10 Cr at 2.40 to 2.62 Å.", "Formation energy: −0.224 eV per atom, from antiferromagnetic bcc Cr (space group Im-3m) and Si (space group Fd-3m).", "Magnetism: no moments. No lower state came from starting with parallel or opposed spins.", "Band gap (rVV10): none, so it is a metal. The density of states at the Fermi level, averaged over about 0.1 eV, is 0.91 per eV per atom."]}, "run_times": {"this_calculation": ["VASP, rVV10 single point, 27 runs: from 62 s (16 atoms, 160 k-points, light settings) to 15 min (32 atoms, 80 k-points, spin-polarised, light settings) on 32 vCPUs, summing to 2.6 h.", "The learned potential PET-OMat, finite-difference Hessian to precondition DFT's relaxation, 6 runs (16 atoms): 7 to 19 s each on 4 vCPUs (AMD EPYC), summing to 79 s.", "VASP, rVV10 relaxation, 6 runs (16 atoms, 160 k-points): from 4.1 min (3 steps) to 34 min (spin-polarised, 6 steps) on 32 vCPUs, summing to 1.9 h.", "VASP, rVV10 single point with band energies (16 atoms, 320 k-points, bands at 82 k-points): 3.2 min on 32 vCPUs (AMD EPYC).", "Together these used 146 vCPU-hours."]}}